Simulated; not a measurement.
{"subject": "Diffusion of one Ru adatom at a close-packed step of Pt(100)", "series": ["Adatoms at a close-packed step of Pt(100), in which the adatom changes", "Ru adatoms at a close-packed step of metals' fcc (100) faces, in which the substrate's metal changes"], "substrate": "The cell has Pt₈₀ and one adatom, in 11.10 × 12.72 Å at 84°, and is 23.7 Å high. It was cut from the fcc crystal (a = 3.926 Å in r²SCAN+rVV10), with close-packed rows along x, and its lowest 40 atoms are held. The slab is the vicinal (9 1 1) face, whose straight steps have no kinks and lie only four or five rows apart. The clean slab was relaxed in each semilocal method, also from one random shake, which found nothing lower by over 0.02 eV. No other reconstruction was tried, whatever the real face does.", "method": {"r²SCAN+rVV10": "Plane-wave PAW in the DFT code, with a cutoff of 570 eV (the middle of a smooth one), 3 × 3 k-points centred on Γ, Gaussian smearing of 0.15 eV extrapolated to zero, and a dipole correction. Spin is collinear, with a free moment. Each site and saddle is converged to 0.03 eV/Å on DFT's own forces, and each saddle's DFT curvature along its path is negative or nearly zero, unless a doubt says otherwise. Forces had an SCF tolerance of 1e-6 eV an atom, which is looser than the default. Each energy had the default, and the program's search for lower electronic states.", "PBEsol": "Converged in the same way at its own lattice constant (-0.2%), with a cutoff of 420 eV. Its points began at r²SCAN+rVV10's, and it had no search of its own for other sites or paths.", "RPBE": "Converged in the same way at its own lattice constant (+1.7%), with a cutoff of 420 eV. Its points began at r²SCAN+rVV10's, and it had no search of its own for other sites or paths.", "search": "The learned potential PET-MAD-S v1.6.0 and then PET-OMat-S v1.0.0, corrected to this case's 32 r²SCAN+rVV10 points, proposed the structures. From 25 unlike places it found 4 sites and traced 6 paths between sites, and 1 exchange with one surface atom, of which DFT followed the lowest if it came within about 0.6 eV of the hops. Every energy here is DFT's, but which sites a saddle joins, and the stability of each point in other directions, rest on that corrected potential.", "left_out": "The energies have no zero-point or thermal part, and no spin–orbit coupling. The cell is neutral, and the surface has no defects but those named."}, "known_errors": ["Against 5 measured barriers along steps, r²SCAN+rVV10's median error is 35% (0.27 eV), and against 10 measured Ehrlich–Schwoebel barriers it is 0.15 eV (120% of their mean size), with 0.68 eV the worst. PBEsol's are 39% and 136%, and RPBE's 30% and 98%. Always guessing the median measured value would err by 18% and 0.05 eV (44%), so both miss our marks. It was noticed afterwards that one measured descent probably counts from a trap at the step's brink. Counted so, r²SCAN+rVV10's median error falls to 0.10 eV (85%), which still misses. Real steps have kinks, at which descent can be easier. On flat faces, mostly of metals, r²SCAN+rVV10's barriers have a median error of 26% against 87 measurements, which misses our mark of 20%.", "Against 26 measured adsorption energies of metal atoms, nearly all on metals, r²SCAN+rVV10's median error is 26% (0.53 eV; always guessing the measured median gives 15%), and it binds too strongly in 21. That misses our mark of 10%.", "A harder search from other starts, begun on another potential, was made for 7 random cases of this sort (1 slower one had not ended, and may do worse). It changed none of 27 barriers by over 0.03 eV, and 1 more had a value in only one of the searches. Rearranged structures are only met by chance, and it met one over 0.1 eV below the usual search's lowest in none of those cases.", "In 4 random cases at steps, one more layer with a finer k-mesh and more vacuum changed barriers by a mean of 0.02 eV (4% of their mean size) and at most 0.05 eV, and adsorption energies by a mean of 0.01 eV (1% or less of their mean size) and at most 0.01 eV. It changed one case's Ehrlich–Schwoebel barriers by more, from +0.09 to -0.06 eV by a hop, and from -0.07 to -0.16 by exchange. Wider terraces weren't tried. "], "meanings": "An adsorption energy is from the clean slab and the free atom, and is negative where the atom binds. The terrace's hop runs along the step, between the first and second rows behind the edge's own. A barrier for descending counts from the lowest site at the brink, or from the terrace's if the brink has none. An Ehrlich–Schwoebel barrier is the descent's saddle less that of the terrace's hop. In an exchange the adatom takes the place of an atom of the edge, and pushes it out to the step's foot. Exchange on the terrace and along the foot isn't covered, though on some (100) faces it is the terrace's easier move.", "doubts": ["Some of these results are doubtful; see the notes after them."], "energies_eV": {"barrier for hopping on the terrace": {"r²SCAN+rVV10": 1.291, "PBEsol": 1.307, "RPBE": 1.121}, "barrier for hopping along the step's foot": {"r²SCAN+rVV10": 0.832, "PBEsol": 0.952, "RPBE": 0.799}, "barrier for descending by a hop": {"r²SCAN+rVV10": 1.322, "PBEsol": 1.447, "RPBE": 1.142}, "Ehrlich–Schwoebel barrier, by a hop": {"PBEsol": 0.189, "RPBE": 0.09}, "barrier for descending by exchange": {"r²SCAN+rVV10": 0.695, "PBEsol": 0.5, "RPBE": 0.438}, "Ehrlich–Schwoebel barrier, by exchange": {"PBEsol": -0.758, "RPBE": -0.614}, "energy at the step's foot, from the terrace": {"RPBE": -0.156}, "adsorption energy at the step's foot": {"r²SCAN+rVV10": -5.906, "PBEsol": -6.501, "RPBE": -4.947}}, "agreement_between_methods": ["The barrier for hopping along the step's foot spans 0.153 eV among these 3 methods, or 18% of their mean size.", "The adsorption energy at the step's foot spans 1.554 eV among these 3 methods, or 27% of their mean size.", "Of descent by a hop and descent by exchange, descent by exchange is lower in r²SCAN+rVV10, PBEsol and RPBE.", "They agree on the sign of each energy that more than one of them gives."], "rates_per_second": {"about": "At 25, 100, 250 and 400 °C, for crossing one copy of that saddle from the site that its barrier counts from, by transition-state theory with no tunnelling or recrossing. Every method takes r²SCAN+rVV10's prefactors, which treat the adatom alone, on a held slab, as a quantum harmonic oscillator. The prefactors haven't been checked against measurements, and an error of 0.1 eV in a barrier changes a rate 49-fold at 25 °C and 5.6-fold at 400 °C.", "hopping on the terrace": {"prefactor": "3.2e12, 3.2e12, 3.2e12, 3.2e12 (from vibrations of 4.2, 4.2 and 5.2 THz at the site, and 5.0 and 5.8 THz across the saddle)", "r²SCAN+rVV10": "4.8e-10, 1.2e-5, 1.2e0, 6.9e2", "PBEsol": "2.6e-10, 7.1e-6, 8.2e-1, 5.2e2", "RPBE": "3.6e-7, 2.3e-3, 5.1e1, 1.3e4", "fastest_over_slowest": "1.4e3, 3.3e2, 62, 25"}, "hopping along the step's foot": {"prefactor": "5.0e12, 5.0e12, 4.9e12, 4.9e12 (from vibrations of 4.1, 4.2 and 5.0 THz at the site, and 3.3 and 5.4 THz across the saddle)", "r²SCAN+rVV10": "4.3e-2, 2.9e1, 4.8e4, 2.9e6", "PBEsol": "4.0e-4, 6.9e-1, 3.3e3, 3.7e5", "RPBE": "1.6e-1, 8.0e1, 9.9e4, 5.1e6", "fastest_over_slowest": "3.9e2, 1.2e2, 30, 14"}, "descending by a hop": {"prefactor": "3.0e12, 3.0e12, 3.0e12, 3.0e12 (from vibrations of 4.0, 4.2 and 5.2 THz at the site, and 5.0 and 5.8 THz across the saddle)", "r²SCAN+rVV10": "1.4e-10, 4.2e-6, 5.5e-1, 3.8e2", "PBEsol": "1.0e-12, 8.6e-8, 3.5e-2, 4.4e1", "RPBE": "1.5e-7, 1.1e-3, 3.0e1, 8.5e3", "fastest_over_slowest": "1.4e5, 1.3e4, 8.7e2, 1.9e2"}, "descending by exchange": {"prefactor": "3.2e12, 3.2e12, 3.2e12, 3.2e12 (assumed to be that for hopping on the terrace, so these rates may be tenfold off or more)", "r²SCAN+rVV10": "5.7e0, 1.3e3, 6.5e5, 2.0e7", "PBEsol": "1.1e4, 5.7e5, 4.9e7, 5.8e8", "RPBE": "1.3e5, 3.9e6, 1.9e8, 1.7e9", "fastest_over_slowest": "2.2e4, 3.0e3, 3.0e2, 84"}}, "sites_and_saddles_in_r²SCAN+rVV10": {"terrace site": {"nearest_neighbours_A": "2 Pt at 2.52, 2 Pt at 2.54", "distance_beyond_the_edge's_row_A": -4.11, "height_over_the_edge's_row_A": 1.68, "most_displaced_atom_of_the_slab": "Pt, by 0.16 Å", "adatom's_Bader_charge_e": 0.53, "adatom's_Hirshfeld_moment_muB": 2.72, "cell's_moment_muB": 10.77, "change_in_the_work_function_eV": -0.41, "atoms_around_the_adatom_A": "Ru 0.00 0.00 0.00; Pt -1.47 -1.21 -1.65; Pt 1.48 -1.21 -1.65; Pt 1.44 1.65 -1.27; Pt -1.44 1.65 -1.27; Pt 0.00 0.49 -3.39"}, "saddle on the terrace": {"energy_over_the_terrace_site_eV": 1.291, "nearest_neighbours_A": "2 Pt at 2.39", "distance_beyond_the_edge's_row_A": -4.07, "height_over_the_edge's_row_A": 1.93, "most_displaced_atom_of_the_slab": "Pt, by 0.23 Å", "adatom's_Bader_charge_e": 0.53, "adatom's_Hirshfeld_moment_muB": 2.9, "cell's_moment_muB": 6.68, "change_in_the_work_function_eV": -0.57, "adatom's_rough_share_of_the_motion_along_the_path": 0.93, "atoms_around_the_adatom_A": "Ru 0.00 0.00 0.00; Pt 0.00 -1.34 -1.97; Pt 0.00 1.83 -1.53; Pt -2.77 -1.12 -1.95; Pt 2.77 1.61 -1.58; Pt 2.77 -1.13 -1.95; Pt -2.77 1.63 -1.58; Pt -1.35 0.51 -3.63; Pt 1.36 0.51 -3.63"}, "site at the brink": {"energy_over_the_terrace_site_eV": 0.144, "nearest_neighbours_A": "2 Pt at 2.52, 2 Pt at 2.55", "distance_beyond_the_edge's_row_A": -1.37, "height_over_the_edge's_row_A": 1.64, "most_displaced_atom_of_the_slab": "Pt, by 0.17 Å", "adatom's_Bader_charge_e": 0.49, "adatom's_Hirshfeld_moment_muB": 2.62, "cell's_moment_muB": 9.39, "change_in_the_work_function_eV": -0.44, "atoms_around_the_adatom_A": "Ru 0.00 0.00 0.00; Pt -1.48 -1.19 -1.66; Pt 1.47 -1.19 -1.66; Pt 1.43 1.63 -1.34; Pt -1.44 1.63 -1.34; Pt 0.00 0.58 -3.42"}, "saddle of the descent by a hop": {"energy_over_the_terrace_site_eV": 1.466, "nearest_neighbours_A": "2 Pt at 2.39", "distance_beyond_the_edge's_row_A": 0.66, "height_over_the_edge's_row_A": 1.76, "most_displaced_atom_of_the_slab": "Pt, by 0.23 Å", "adatom's_Bader_charge_e": 0.49, "adatom's_Hirshfeld_moment_muB": 2.96, "cell's_moment_muB": 6.69, "change_in_the_work_function_eV": -0.67, "adatom's_rough_share_of_the_motion_along_the_path": 0.97, "atoms_around_the_adatom_A": "Ru 0.00 0.00 0.00; Pt -1.59 -0.39 -1.74; Pt 1.59 -0.39 -1.73; Pt 0.00 1.44 -3.13; Pt 1.40 -3.08 -2.19; Pt -1.40 -3.08 -2.19; Pt 0.00 -1.33 -3.80"}, "saddle of the descent by exchange": {"energy_over_the_terrace_site_eV": 0.838, "nearest_neighbours_A": "1 Pt at 2.40, 1 Pt at 2.46, 1 Pt at 2.52, 1 Pt at 2.54, 1 Pt at 2.84", "distance_beyond_the_edge's_row_A": -0.62, "height_over_the_edge's_row_A": 0.42, "most_displaced_atom_of_the_slab": "Pt, by 1.70 Å, with its neighbours 1 Ru at 2.40, 1 Pt at 2.52, 1 Pt at 2.71 Å", "adatom's_Bader_charge_e": 0.59, "adatom's_Hirshfeld_moment_muB": 1.94, "cell's_moment_muB": 5.48, "change_in_the_work_function_eV": -0.17, "adatom's_rough_share_of_the_motion_along_the_path": 0.33, "atoms_around_the_adatom_A": "Ru 0.00 0.00 0.00; Pt -1.10 2.08 0.45; Pt -0.67 -2.31 -0.53; Pt 2.42 0.65 -0.27; Pt 0.89 -0.32 -2.36; Pt -1.80 -0.32 -2.17; Pt 0.86 2.44 -1.55; Pt 2.18 -2.04 -0.63; Pt -3.34 0.75 -0.28; Pt -2.01 2.51 -1.86; Pt -3.35 -2.04 -0.65"}, "site at the step's foot": {"nearest_neighbours_A": "2 Pt at 2.56, 2 Pt at 2.58, 1 Pt at 2.76", "distance_beyond_the_edge's_row_A": 2.86, "height_over_the_edge's_row_A": -0.07, "most_displaced_atom_of_the_slab": "Pt, by 0.16 Å", "adatom's_Bader_charge_e": 0.58, "adatom's_Hirshfeld_moment_muB": 2.7, "cell's_moment_muB": 5.63, "change_in_the_work_function_eV": -0.25, "atoms_around_the_adatom_A": "Ru 0.00 0.00 0.00; Pt 1.49 -1.02 -1.81; Pt -1.49 -1.02 -1.81; Pt -1.44 1.69 -1.30; Pt 1.43 1.70 -1.31; Pt 0.00 -2.74 -0.33; Pt 0.00 0.52 -3.55; Pt 2.81 -2.86 -0.34; Pt -2.81 -2.86 -0.34"}, "saddle along the step's foot": {"energy_over_the_terrace_site_eV": 0.627, "nearest_neighbours_A": "1 Pt at 2.47, 1 Pt at 2.64, 1 Pt at 2.66, 1 Pt at 2.72", "distance_beyond_the_edge's_row_A": 2.37, "height_over_the_edge's_row_A": 0.38, "most_displaced_atom_of_the_slab": "Pt, by 0.35 Å", "adatom's_Bader_charge_e": 0.6, "adatom's_Hirshfeld_moment_muB": 2.95, "cell's_moment_muB": 6.22, "change_in_the_work_function_eV": -0.31, "adatom's_rough_share_of_the_motion_along_the_path": 0.86, "atoms_around_the_adatom_A": "Ru 0.00 0.00 0.00; Pt -0.12 -0.52 -2.41; Pt 1.29 -2.20 -0.67; Pt -0.11 2.14 -1.57; Pt -1.49 -2.17 -0.67; Pt 2.69 -0.39 -2.07; Pt -2.93 -0.41 -2.09; Pt 2.64 2.25 -1.78; Pt -2.87 2.24 -1.79"}}, "clean_surface": {"work_function_eV": {"r²SCAN+rVV10": 5.72, "PBEsol": 5.71, "RPBE": 5.43}}, "free_atom": {"moment_muB": {"r²SCAN+rVV10": 4.0, "PBEsol": 4.0, "RPBE": 4.0}}, "notes_on_the_results": {"doubts": ["For the clean slab, the program warned in r²SCAN+rVV10 that it couldn't rule out a lower magnetic state."]}, "run_times": ["r²SCAN+rVV10 relaxation of a bulk metal in the DFT code (1 atoms): 10 s on 8 vCPUs (AMD EPYC).", "r²SCAN+rVV10 relaxation of a clean slab (80 atoms): 2,589 s on 16 vCPUs (AMD EPYC).", "search for sites and paths on the learned potential PET-MAD-S v1.6.0 (81 atoms): 643 s on 8 vCPUs (AMD EPYC).", "r²SCAN+rVV10 single points that steer the search in the DFT code, 7 runs (81 atoms): 24 to 46 s each on one H100.", "search for sites and paths on the learned potential PET-OMat-S v1.0.0, corrected to the DFT points so far, 2 runs (81 atoms): 285 to 483 s each on 8 vCPUs (AMD EPYC, Intel Xeon).", "r²SCAN+rVV10 points that settle a minimum, and its search for lower states, in the DFT code, 3 runs (81 atoms): 60 to 67 s each on one H100.", "r²SCAN+rVV10 points that settle a saddle, and its search for lower states, in the DFT code, 4 runs (81 atoms): 79 to 112 s each on one H100.", "r²SCAN+rVV10 single point of a clean slab, with the search for lower states, in the DFT code (80 atoms): 2,770 s on 16 vCPUs (Intel Xeon 6975P-C).", "r²SCAN+rVV10 states of a free atom in the DFT code (1 atoms): 60 s on 8 vCPUs (AMD EPYC).", "r²SCAN+rVV10 single points for the adatom's vibrations in the DFT code, 6 runs (81 atoms): 52 to 75 s each on one H100.", "PBEsol relaxation of a bulk metal in the DFT code (1 atoms): 7 s on 8 vCPUs (AMD EPYC).", "PBEsol relaxation of a clean slab, 2 runs (80 atoms): 91 to 442 s each on 16 vCPUs (AMD EPYC, Intel Xeon).", "PBEsol single point of a clean slab, with the search for lower states, in the DFT code (80 atoms): 520 s on 16 vCPUs (Intel Xeon).", "PBEsol states of a free atom in the DFT code (1 atoms): 14 s on 8 vCPUs (AMD EPYC).", "PBEsol points that settle a minimum, and its search for lower states, in the DFT code, 3 runs (81 atoms): 32 to 35 s each on one H100.", "PBEsol points that settle a saddle, and its search for lower states, in the DFT code, 4 runs (81 atoms): 42 to 75 s each on one H100.", "RPBE relaxation of a bulk metal in the DFT code (1 atoms): 8 s on 8 vCPUs (AMD EPYC).", "RPBE relaxation of a clean slab, 2 runs (80 atoms): 91 to 524 s each on 16 vCPUs (Intel Xeon, Intel Xeon 6975P-C).", "RPBE single point of a clean slab, with the search for lower states, in the DFT code (80 atoms): 491 s on 16 vCPUs (Intel Xeon).", "RPBE states of a free atom in the DFT code (1 atoms): 16 s on 8 vCPUs (AMD EPYC).", "RPBE points that settle a minimum, and its search for lower states, in the DFT code, 3 runs (81 atoms): 33 to 38 s each on one H100.", "RPBE points that settle a saddle, and its search for lower states, in the DFT code, 4 runs (81 atoms): 41 to 60 s each on one H100."]}